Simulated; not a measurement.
{"step": "SiH3* → SiH2* + H*", "face": "Mo₃Si(110)", "about": "Part of a network of reactions for the thermal atomic layer deposition of Mo3Si on itself. The slab was cut from the crystal at rev-vdW-DF2's lattice (a = 4.891 Å), and is 6.7 Å thick, with its lowest 44% of atoms held and Si outermost. In rev-vdW-DF2 it had the lowest surface energy of 15 endings of 5 low-index faces that aren't polar, each in its smallest cell, at chemical potentials midway between those of the film's equilibria with its two neighbouring solids. In rev-vdW-DF2's tests of this slab with Cl, CO and an adatom, a finer k-mesh than the energies' moved an energy of adsorption by up to 0.008 eV (0.5%), a wider cell (where the site was the same) by 0.005 eV (0.3%), and more held layers by 0.05 eV (3.1%), where the percentages are of those energies' mean size.", "method": "Plane-wave PAW DFT in our DFT code. rev-vdW-DF2 made the structures and vibrations, from starts that learned potentials proposed, and r²SCAN+rVV10, optB88-vdW and RPBE are single points on those structures. optB88-vdW is close kin to rev-vdW-DF2, so their agreement shows little, and RPBE has no dispersion, so it binds large fragments too weakly. A star marks what is adsorbed. Each fragment is alone in its cell on a clean face, where a film that grows is crowded and rough. Energies are electronic, with no zero-point energy unless they say so. The slab is Mo48Si24, with its lowest 32 atoms held, in a cell of 1.35 nm² by 22.5 Å, with a dipole correction. Its k-mesh is 2×2 shifted for structures and 3×3 shifted for energies, which are extrapolated from a Gaussian smearing of 0.2 eV. Each energy had a search for lower electronic states. rev-vdW-DF2's also tested for a magnet, and the other methods have spin only where it found one. Wavenumbers are with the slab held still, so by the reduced mass the stretch of a bond to one of its atoms is too low, by up to about half where that atom is much the lighter. Reactants and products are each at their lowest found, and apart, from runs that aren't among those timed here. Atoms count as bonded within 1.22 times the sum of their covalent radii plus 0.1 Å, and hollows of different stacking aren't told apart.", "search": "The learned potential PET-MAD began 18 scans and 40 guesses with the bonds half made, and refined the lowest, which it also tried at 24 other places. Another learned potential climbed from 32 copies of the lowest tops. DFT tried 2 of the lowest paths, and a lower one may exist. Moves between sites and conformers are taken to be faster than the step. One calculator jumped between all these structures, which is the likely cause of any warning on its trajectory's energy.", "known_errors": ["Against 15 barriers of small molecules on Ru, Rh, Ir and NiAl, derived from measurements (three are those of functionals that match molecular beams, one of them RPBE), the mean absolute error was 0.41 eV (46% of the mean size) in rev-vdW-DF2, 0.50 (55%) in r²SCAN+rVV10, 0.35 (39%) in optB88-vdW and 0.16 (18%) in RPBE. On average rev-vdW-DF2 put the 7 from the gas 0.56 eV (77%) too low, the 5 splittings on the surface 0.29 eV (31%) too low and the 3 recombinations 0.28 eV (22%) too high. In rev-vdW-DF2, 29 differences between them of over 0.2 eV (0.87 on average) were 58% off, and 86% had the right sign. So rev-vdW-DF2 missed our pass mark (0.2 eV and 25%, with differences under 50% off and 85% right in sign). RPBE met it. Trends between faces are barely tested. No measured case had a halogen, a precursor or a large ligand, or was on Mo or a silicide.", "A random 162 steps were searched again on PET-MAD alone, about three times as hard and from another seed. In rev-vdW-DF2 its top was over 0.1 eV lower (about 14% of a typical barrier) in 24, and that much higher in 11. Only 10 of the lower ones were converged saddles that lead to the products, and those were at most 0.5 eV lower.", "As a test of the program alone, VASP made r²SCAN+rVV10 single points on the same structures for 1099 steps of smaller fragments without spin. Its barriers differed from our DFT code's by a mean 0.004 eV (0.6% of their mean size), and by at most 0.03."], "outcome": "The top is a saddle that was converged on DFT's forces, with a negative curvature along its mode. DFT relaxations from its two sides gave the structures before and after it. Those could stop at 0.05 eV/Å, so either may be a shelf and no true minimum.", "top_above_the_reactants_eV": {"rev-vdW-DF2": 0.1, "r²SCAN+rVV10": 0.12, "optB88-vdW": 0.1, "RPBE": 0.1, "range": "0.02 eV, 19% of their mean size (0.02 eV without RPBE)"}, "reaction_energy_eV": {"rev-vdW-DF2": 0.09, "r²SCAN+rVV10": 0.13, "optB88-vdW": 0.1, "RPBE": 0.14, "range": "0.05 eV, 43% of their mean size (0.04 eV without RPBE)", "signs": "agree"}, "rates": {"about": "By transition-state theory, at kT/h over the highest in free energy of the top and the two sides, with no tunnelling, diffusion or count of equivalent paths. Where two fragments meet, a constant is per site, and is to be multiplied by both coverages. The adsorbate's atoms vibrate harmonically on a rigid slab, with imaginary modes and those under 50 cm⁻¹ raised to that, which understates the entropy of what is loosely bound.", "°C": [200, 300, 400], "forward": {"rev-vdW-DF2_zero_point_change_to_the_top_eV": -0.06, "rev-vdW-DF2_prefactor_over_the_top_at_300_°C_per_s": "8.3e+12", "log10_rate_constant_per_s": {"rev-vdW-DF2": [11.9, 12.1, 12.3], "r²SCAN+rVV10": [11.4, 11.7, 12.0], "optB88-vdW": [11.8, 12.0, 12.2], "RPBE": [11.3, 11.6, 11.9], "range": [0.6, 0.5, 0.4], "range_without_RPBE": [0.5, 0.4, 0.3]}}, "backward": "In every method its free energy only falls, so it's at the theory's ceiling of kT/h, about 1e13 per s."}, "in_rev-vdW-DF2": {"apart": {"SiH3*": "Si to 2 Mo and 2 Si; H to 1 Mo (×2)", "H*": "H to 3 Mo", "SiH2*": "Si to 2 Mo and 2 Si; H to 1 Mo"}, "along_the_path": {"before": {"eV_against_the_top_on_the_structures_mesh": -0.1, "parting_Si1–H4_Å": 1.76, "bonded": "Si to 2 Mo and 2 Si; H to 1 Mo (×2)"}, "top": {"eV_against_the_top_on_the_structures_mesh": 0.0, "parting_Si1–H4_Å": 2.32, "bonded": "Si to 2 Mo and 2 Si; H to 1 Mo (×2)"}, "after": {"eV_against_the_top_on_the_structures_mesh": -0.02, "parting_Si1–H4_Å": 2.63, "bonded": "Si to 2 Mo and 2 Si; H to 1 Mo; H to 1 Mo and 1 Si"}}, "at_the_top": {"bonds_to_the_slab_Å": {"Si1–Mo(s)": [2.44, 2.53], "Si1–Si(s)": [2.46, 2.62], "H2–Mo(s)": [1.82], "H4–Mo(s)": [1.78]}, "own_bonds_Å": {"Si1–H2": 1.72, "Si1–H3": 1.49}, "bader_charge_e": -0.4, "bader_charges_e": {"Si1": 1.03, "H2": -0.51, "H3": -0.61, "H4": -0.3}, "work_function_eV": {"clean": 4.7, "with_it": 4.54}, "d_band_centre_of_the_bonded_atoms_when_clean_eV": -0.28, "largest_move_of_a_slab_atom_Å": 0.17, "wavenumbers_cm-1": "436i 113 228 350 458 549 580 642 1072 1553 1604 2170", "structure_Å": "Si1 0.00 0.00 1.41; H2 0.65 -1.59 1.33; H3 0.01 0.04 2.90; H4 -0.78 2.17 1.12; Mo(s) 0.52 -1.60 -0.48; Mo(s) -0.26 1.54 -0.47; Si(s) -1.91 -0.68 0.02; Si(s) 2.14 0.61 0.02"}}, "notes": ["In RPBE the top lies below the reactants or the products, so the barrier is only the rise to the higher of those."], "run_times": ["a search for a fragment's poses with the learned potential PET-MAD (76 atoms): 140 s on 16 vCPUs (AMD EPYC).", "a search for a step's saddles with the learned potential PET-MAD (76 atoms): 697 s on 16 vCPUs (Intel Xeon).", "rev-vdW-DF2 search for a saddle and its ends in our DFT code, with the learned potential PET-MAD choosing the steps, 2 runs (76 atoms): 236 to 288 s each on 16 vCPUs (AMD EPYC).", "rev-vdW-DF2 relaxation of a slab in our DFT code (72 atoms): 31 s on 16 vCPUs (AMD EPYC).", "rev-vdW-DF2 single point on a slab in our DFT code, with a search for lower electronic states, 3 runs (72 to 76 atoms): 19 to 299 s each on 16 vCPUs (AMD EPYC).", "r²SCAN+rVV10 single point on a slab in our DFT code, with a search for lower electronic states, 2 runs (72 to 76 atoms): 95 to 174 s each on 16 vCPUs (AMD EPYC).", "optB88-vdW single point on a slab in our DFT code, with a search for lower electronic states, 2 runs (72 to 76 atoms): 30 to 59 s each on 16 vCPUs (AMD EPYC).", "RPBE single point on a slab in our DFT code, with a search for lower electronic states, 2 runs (72 to 76 atoms): 39 to 48 s each on 16 vCPUs (AMD EPYC).", "searches for saddles and their ends with a learned potential, and not DFT (76 atoms): 14 s on one shared H100.", "rev-vdW-DF2 force constants of an adsorbate by finite differences in our DFT code (76 atoms): 395 s on 16 vCPUs (AMD EPYC)."]}